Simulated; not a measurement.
{"material": "amorphous Ge₂₃Te₆₀Se₁₇", "family": "infrared chalcogenide glasses", "design": {"base": "Te", "second": "Ge", "second_percent": 23, "third": "Se", "third_percent": 17, "fourth": null, "fourth_percent": 0}, "nominal_atomic_percent": {"Ge": 23.0, "Se": 17.0, "Te": 60.0}, "method": "One cell of this glass, which learned potentials quenched from the melt and DFT then relaxed. One cell's values scatter about the glass's. The melts were cooled under a load, which was chosen to bring six trial glasses near their measured densities. So fast a quench leaves more disorder than a real glass has, and the composition may really crystallise or unmix. VASP then calculated the cells in r²SCAN+rVV10 at one k-point, without spin. A cell counts as relaxed if no force is over 0.15 eV/Å. A learned potential proposes how the ions follow a strain or a field, and directions in which it slides are pinned. That can leave one cell's modulus a fifth too high. The moduli are Voigt's averages, an upper bound. Neighbours are counted within 0.4 Å of the sum of their covalent radii but not across four-membered rings, and their means are over the atoms. The mean bond length averages each kind of bond's median. The formation energy is from the elements' crystals and molecules, whose runs had their own cutoff and k-meshes, with no correction. The electrons' responses are plain r²SCAN's. The spectrum is of independent electrons on a finer mesh, with the empty bands raised by HSE06's shift. Tauc's line is fitted where α is 100,000 to 400,000 per cm. The index is at 1550 nm, from that spectrum alone. The index leaves out the defects' absorption, below the Tauc gap or under 0.25 eV in r²SCAN. A nearly gapless cell's index can be a fifth from the others'.", "check_against_measurements": {"summary": "Against measurements on chalcogenide films and glasses, this method's mean error, and its root-mean-square error in a change, were: density 3% low and 4% (32 cases, and 1 with no value); Young's modulus 14% low and 20% (32 cases); index 7% high and 11% (18 cases); dielectric constant κ 4% high and 24% (8 cases, and 2 with no value); Tauc gap 22% low and 29% (27 cases). Over amorphous materials of all sorts, they were 1% high and 2% for 50 bond lengths, and 1% high and 13% for 53 coordination numbers. Between like materials the Tauc gap did no better than predicting no change. There were too few cases to judge dielectric constant κ. No formation energy or thermal conductivity was compared.", "properties": {"density": {"bar": "met", "least_change_taken_as_resolved": "10%"}, "Young's modulus": {"bar": "missed, with an error in a change of 20%, against a bar of 13% and 44% for predicting no change", "least_change_taken_as_resolved": "22%"}, "refractive index": {"bar": "missed, with an error in a change of 11%, against a bar of 3.5% and 22% for predicting no change", "least_change_taken_as_resolved": "13%"}, "mean bond length": {"bar": "missed, with an error in a change of 2.7% among films, against a bar of 2% and 22% for predicting no change", "least_change_taken_as_resolved": "4%"}, "mean coordination number": {"bar": "missed, with an error in a change of 13% (15% among films), against a bar of 10% and 69% for predicting no change", "least_change_taken_as_resolved": "17%"}}, "failed": {"Tauc gap, between like materials": "an error in a change of 29%, against a bar of 9% and 24% for predicting no change"}}, "atoms_in_the_cell": {"Ge": 23, "Se": 17, "Te": 60}, "density_g_per_cm3": 5.07, "youngs_modulus_gpa": 18.167, "mean_coordination": 2.5, "mean_bond_length_angstrom": 2.625, "formation_energy_ev_per_atom": 0.001, "static_dielectric_constant": 21.576, "refractive_index": 3.92, "tauc_gap_ev": 0.722, "bulk_modulus_gpa": 13.69, "shear_modulus_gpa": 7.103, "electronic_dielectric_constant": 12.699, "hse06_gap_between_levels_at_gamma_ev": 0.98, "failures": [], "structure_from_the_learned_potential": {"cubic_cell_side_angstrom": 15.024, "positions_angstrom": {"Ge": [[14.843, 5.432, 10.005], [6.826, 12.543, 0.366], [12.678, 5.514, 12.424], [7.856, 4.251, 7.416], [5.608, 14.124, 3.536], [7.787, 9.917, 9.9], [11.252, 10.953, 9.814], [3.021, 0.654, 7.359], [7.918, 1.839, 9.191], [1.747, 9.518, 5.506], [13.557, 8.698, 7.379], [1.505, 12.818, 10.298], [1.786, 12.874, 14.096], [6.166, 6.592, 1.033], [3.817, 5.454, 12.962], [5.67, 3.146, 11.58], [2.865, 0.657, 12.335], [9.851, 13.976, 7.83], [4.094, 7.314, 4.118], [7.111, 10.108, 12.809], [1.396, 5.597, 13.441], [4.152, 10.716, 8.052], [2.182, 7.777, 7.205]], "Se": [[4.705, 5.586, 2.637], [3.078, 8.844, 9.108], [3.305, 11.28, 5.882], [2.124, 8.477, 3.408], [8.015, 2.786, 11.394], [9.97, 8.931, 9.965], [3.796, 13.613, 13.041], [7.96, 11.79, 11.352], [6.036, 2.798, 8.071], [0.048, 6.796, 7.583], [9.631, 2.701, 7.79], [12.415, 5.841, 10.119], [5.418, 11.003, 14.185], [4.612, 1.18, 10.796], [6.023, 11.999, 2.555], [6.244, 8.616, 11.159], [10.524, 11.693, 7.658]], "Te": [[0.602, 2.921, 4.929], [5.025, 3.43, 14.123], [12.493, 2.32, 14.796], [10.271, 14.242, 12.743], [4.623, 7.593, 14.187], [0.748, 11.309, 12.302], [9.475, 5.358, 2.894], [2.122, 3.145, 8.195], [11.321, 1.355, 11.067], [0.835, 0.249, 10.805], [14.278, 10.234, 5.373], [3.413, 1.806, 4.851], [14.148, 14.606, 2.922], [7.724, 4.461, 0.921], [0.084, 10.019, 1.032], [14.698, 3.777, 12.643], [2.166, 1.761, 14.608], [2.423, 11.511, 1.19], [10.517, 1.197, 1.282], [6.173, 0.039, 14.96], [13.351, 7.763, 13.61], [7.267, 5.018, 5.015], [14.441, 2.975, 8.573], [11.275, 7.585, 6.88], [12.96, 11.628, 0.412], [13.624, 9.77, 9.742], [3.047, 14.533, 3.342], [11.057, 6.724, 0.773], [12.32, 0.162, 5.009], [6.84, 10.484, 7.54], [10.54, 4.532, 13.586], [0.139, 12.394, 8.147], [4.113, 12.504, 9.923], [0.576, 14.733, 6.713], [9.295, 12.039, 14.995], [12.014, 0.185, 8.7], [7.304, 7.607, 6.444], [12.067, 12.405, 11.874], [0.119, 14.836, 14.744], [0.684, 7.697, 12.081], [1.596, 6.073, 0.954], [14.609, 2.565, 2.37], [7.147, 0.844, 2.367], [4.656, 5.292, 10.526], [7.536, 8.692, 1.775], [9.02, 14.131, 5.333], [6.273, 14.09, 6.034], [10.245, 10.27, 3.649], [6.034, 9.056, 4.196], [12.563, 6.302, 4.803], [8.145, 6.254, 8.956], [8.628, 6.416, 12.513], [10.935, 2.33, 3.778], [3.596, 5.867, 6.219], [14.099, 5.32, 1.628], [12.985, 3.698, 6.218], [9.074, 8.828, 14.024], [7.758, 14.303, 9.346], [12.017, 12.479, 2.878], [12.108, 8.498, 2.724]]}}, "structure_relaxed_by_dft": {"cubic_cell_side_angstrom": 15.175, "positions_angstrom": {"Ge": [[14.884, 5.481, 10.082], [6.817, 12.664, 0.475], [12.655, 5.634, 12.476], [8.015, 4.32, 7.614], [5.784, 14.239, 3.642], [7.777, 10.006, 10.057], [11.233, 10.99, 9.813], [2.861, 0.487, 8.043], [8.074, 1.926, 9.423], [1.787, 9.59, 5.511], [13.647, 8.733, 7.402], [1.52, 12.818, 10.358], [1.862, 13.11, 14.096], [6.152, 6.643, 1.001], [3.692, 5.543, 13.156], [5.712, 3.265, 11.712], [3.032, 0.674, 12.262], [9.953, 14.155, 8.007], [4.147, 7.357, 4.089], [7.203, 10.214, 13.043], [1.233, 5.664, 13.581], [4.162, 10.735, 8.138], [2.157, 7.844, 7.206]], "Se": [[4.695, 5.614, 2.604], [3.083, 8.843, 9.139], [3.352, 11.324, 5.96], [2.24, 8.632, 3.381], [8.068, 2.985, 11.598], [9.939, 8.97, 9.914], [3.919, 13.772, 13.047], [8.106, 11.839, 11.547], [6.21, 2.823, 8.203], [0.013, 6.87, 7.602], [9.827, 2.814, 8.087], [12.435, 5.9, 10.165], [5.471, 11.091, 14.393], [4.827, 1.251, 10.82], [6.099, 12.084, 2.715], [6.257, 8.744, 11.396], [10.415, 11.827, 7.709]], "Te": [[1.241, 2.795, 5.276], [4.978, 3.518, 14.235], [12.34, 2.114, 14.427], [10.583, 14.217, 12.936], [4.515, 7.686, 14.382], [0.762, 11.433, 12.448], [9.608, 5.528, 2.694], [1.95, 3.114, 8.243], [11.632, 1.252, 11.355], [1.105, 0.247, 10.552], [14.446, 10.282, 5.405], [3.885, 1.663, 5.386], [14.414, 0.129, 2.182], [7.831, 4.535, 0.874], [15.088, 10.729, 1.253], [14.693, 3.892, 12.659], [2.217, 1.826, 14.485], [2.346, 12.052, 1.245], [10.37, 1.226, 0.986], [5.959, 15.125, 0.091], [13.344, 7.953, 13.547], [7.482, 5.12, 5.214], [14.351, 2.945, 8.583], [11.404, 7.554, 6.825], [12.924, 12.489, 1.1], [13.624, 9.775, 9.779], [3.244, 14.783, 3.601], [11.585, 6.658, 0.814], [12.757, 0.409, 4.463], [6.81, 10.6, 7.693], [10.601, 4.595, 13.746], [0.159, 12.28, 8.233], [4.119, 12.525, 9.992], [0.606, 14.734, 6.894], [9.275, 12.201, 0.067], [12.148, 0.007, 8.887], [7.323, 7.641, 6.665], [12.174, 12.31, 11.911], [0.131, 15.106, 14.246], [0.536, 7.724, 12.088], [0.945, 6.212, 0.956], [0.756, 2.507, 2.416], [7.242, 0.802, 2.378], [4.583, 5.385, 10.714], [7.549, 8.72, 1.777], [9.136, 14.623, 5.527], [6.435, 14.36, 6.162], [10.394, 10.107, 3.556], [6.179, 8.976, 4.327], [12.717, 6.165, 4.865], [8.081, 6.271, 9.241], [8.82, 6.584, 12.695], [11.119, 2.502, 3.298], [3.625, 5.974, 6.227], [14.0, 4.618, 1.671], [13.282, 3.46, 6.094], [9.15, 8.917, 14.273], [7.925, 14.538, 9.612], [11.758, 12.677, 3.602], [12.474, 8.52, 2.837]]}}, "run_times": ["melt and quench on a learned NEP in LAMMPS, and an anneal on PET-MAD-S 1.6, 6 runs (100 atoms): 1,023 to 1,561 s each on 4 vCPUs (AMD EPYC).", "r²SCAN+rVV10 relaxation in VASP, 6 runs (100 atoms): 924 to 3,063 s each on 16 vCPUs (AMD EPYC, Intel Xeon).", "r²SCAN response to a field in VASP, 2 runs (100 atoms): 3,524 to 11,043 s each on 16 vCPUs (AMD EPYC).", "r²SCAN+rVV10 force constants in VASP, 2 runs (100 atoms): 782 to 824 s each on 16 vCPUs (AMD EPYC).", "r²SCAN+rVV10 elastic constants in VASP, 6 runs (100 atoms): 967 to 1,757 s each on 16 vCPUs (AMD EPYC, Intel Xeon).", "HSE06 levels in VASP, 4 runs (100 atoms): 238 to 324 s each on 16 vCPUs (AMD EPYC).", "r²SCAN optical spectrum in VASP, 4 runs (100 atoms): 603 to 1,152 s each on 16 vCPUs (AMD EPYC).", "r²SCAN response to a field in VASP, with no result, 2 runs: 134 to 8,214 s each on 16 vCPUs (AMD EPYC)."]}